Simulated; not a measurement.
{"formula": "Hf3Bi", "space_group": "Cmcm", "property": "optical response and colour of a metal", "method": {"name": "r²SCAN", "program": "dft", "known_error": "In our tests on 21 metals, its reflectance near 633 nm missed the measured one by 4 percentage points in the median, but by 19 to 28 in copper, TiN and AuAl₂, and in an earlier test by 38 in VN."}, "notes": ["The spectrum is that of independent particles, without local fields or spin–orbit coupling. The free electrons' damping isn't calculated, but taken as 0.1 eV. The transitions between bands are smeared by 0.1 eV, and their lifetimes, which would smooth peaks and dips, are left out.", "A reflectance is a flat surface's at normal incidence, and the colour is that of its mirror reflection in daylight. They and ε are means over polarisations. The film is free-standing and has that mean ε, and the sunlight is AM1.5G. The sphere is far smaller than the wavelength, and a value for a range is a mean over photon energy.", "The lowest plasmon is taken as the first energy at which ε₁ rises through zero with an ε₂ under 2, or under 5 if that zero is sharp. The strongest peak of energy loss can lie far higher. Over 8 eV ε₁ often grazes zero, so the plasmon can be many eV wide, and another zero could have counted. Its energy hasn't been tested against measurement."], "values": {"unscreened_plasma_energy_of_free_electrons_eV": 3.23, "least_unscreened_plasma_energy_over_polarisations_eV": 3.07, "polarisation_of_plasmon_and_onset": "along c", "lowest_plasmon_eV": 17.08, "interband_onset_eV": null, "reflectance_percent": {"450 nm": 49, "550 nm": 51, "633 nm": 52, "650 nm": 52}, "permittivity_at_633_nm": {"ε1": 4.2, "ε2": 23}, "interband_ε2": {"0.5 eV": 51, "0.75 eV": 37, "1 eV": 32, "1.25 eV": 27, "1.5 eV": 24, "2 eV": 22, "3 eV": 17, "5 eV": 10}, "colour_CIELAB": {"L*": 77, "a*": 1, "b*": 2, "C*": 2}, "sunlight_absorbed_by_an_opaque_piece_percent": 46, "daylight_through_a_10_nm_film_percent": 23, "width_of_hyperbolic_range_eV": 0.0, "absorption_of_a_small_sphere_in_water_um2_per_um3": {"400 to 700 nm": 12, "700 to 1350 nm": 5.2}, "mean_interband_ε2_from_800_to_2500_nm": 33}, "structure": {"cell": {"a": 9.16, "b": 9.818, "c": 4.089}, "sites": [["Hf", "4c", 0, 0.1109, 0.25], ["Hf", "8g", 0.245, 0.3793, 0.25], ["Bi", "4c", 0, 0.6544, 0.25]], "relaxed_in": "r²SCAN", "starting_structure": "a calculated one from the Alexandria database"}, "ground_state": {"method": "r²SCAN", "program": "dft", "energy_above_hull_meV_per_atom": 21, "magnetic_order": "none"}, "notes_on_the_results": {"notes": ["The free electrons' plasma energy is 3.23 eV (3.2 along a, 3.1 along b and 3.4 along c). The plasmon is given for light polarised along c, where the crystal conducts best. That polarisation's ε₁ first rises through zero at 0.91 eV, but with an ε₂ of 26 that is too damped to count as a plasmon. The lowest zero that is sharp, or has little loss, is the plasmon at 17.08 eV.", "For light polarised along c, the ε₂ of the transitions between bands is already over 1 at 0.3 eV, the lowest energy that is looked at, so no onset is given. A clear window, in which it stays under 1 just above the plasmon, is looked for only where the plasmon lies under 5 eV.", "At 633 nm, by axis, ε is 6.4 + 17i along a, −0.07 + 30i along b and 6.5 + 21i along c. Depending on the polarisation, it reflects 46% along a, 60% along b and 51% along c, a contrast of 13 points by the unrounded values.", "The absorption of a small sphere of it in water has no strong, clear peak between 0.5 and 5 eV, but rises to 51 μm² per μm³ by 5 eV. The sphere's plasmon needs ε₁ near −3.5 and a small ε₂.", "From 1.96 eV to 3.37 eV, ε₁ is negative for one polarisation and positive for another, and that is the widest of several such stretches. But to count as hyperbolic it has to be larger in size than ε₂ in both, and no such range is 0.05 eV wide. Within that stretch it comes nearest at 3.12 eV, where ε is 2.6 + 18i along a, −2.0 + 14i along b and 4.8 + 19i along c.", "The remaining notes are on the crystal's structure and ground state.", "Another structure of this formula, one built by analogy with a form of Zr₃Bi, in space group I-4, lies 15 meV per atom below the crystal."]}, "run_times": {"this_property": ["r²SCAN single point with independent-particle optics (8 atoms, 350 k-points, 175-point k-mesh for the optics, 177 bands, k·p interpolation between the k-points): 3.2 min on 4 vCPUs (Intel Xeon)."]}}